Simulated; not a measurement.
{"formula": "BiCrHfO6", "space_group": "P4_2nm", "property": "refractive index and optical absorption", "method": {"name": "r²SCAN+U by independent particles, moved to HSE06's gap, without excitons, local fields, phonons or spin–orbit coupling", "program": "dft", "known_error": "We have no test on magnets, and in our tests on 54 other crystals with direct gaps over 1.2 eV, it missed the refractive index measured below the gap by 3% on average."}, "notes": ["The onsets share the error of HSE06's gap. In our tests on 44 magnetic insulators of 3d metals, HSE06 missed the measured gap, mostly an edge of absorption, by 0.7 eV on average, and was usually too wide.", "The remaining notes are on the crystal's structure and ground state.", "In our tests on oxides, the gap in r²SCAN with a U missed measured ones by 0.5 eV on average, and was about as often too wide as too narrow.", "r²SCAN+U can choose the wrong magnetic order, or give one to a crystal that really has none."], "caution": "Some of these results are doubtful; see the notes after them.", "values": {"refractive_index_at_long_wavelengths": 2.25, "electronic_permittivity": 5.04, "refractive_index_at_589_nm": 2.36, "refractive_index_at_589_nm_by_polarisation": {"across c": 2.29, "along c": 2.51}, "birefringence_at_long_wavelengths": 0.193, "birefringence_at_589_nm": 0.22, "abbe_number": null, "onset_of_direct_absorption_at_1_per_μm_eV": 2.71, "onset_above_band_gap_eV": 0.25, "onset_of_direct_absorption_at_10_per_μm_eV": 3.4, "direct_absorption_at_589_nm_per_μm": 0, "efficiency_of_an_ideal_solar_cell_0.5_μm_thick_by_direct_absorption_percent": 8.1}, "structure": {"cell": {"a": 4.774, "c": 9.553}, "sites": [["Bi", "2a", 0, 0, 0], ["Cr", "2a", 0, 0, 0.3336], ["Hf", "2a", 0, 0, 0.6656], ["O", "4c", 0.1884, 0.1884, 0.4962], ["O", "4c", 0.1912, 0.1912, 0.1749], ["O", "4c", 0.203, 0.203, 0.8315]], "relaxed_in": "r²SCAN+U (U = 1 eV on Cr)", "starting_structure": "a calculated one from the Alexandria database"}, "ground_state": {"method": "r²SCAN+U", "program": "dft", "energy_above_hull_meV_per_atom": 115, "magnetic_order": "antiferromagnetic"}, "notes_on_the_results": {"notes": ["Every transition is moved up by 1.24 eV, which makes the least direct gap 2.48 eV, as in HSE06. That is also its band gap, to within 0.02 eV.", "The transition across r²SCAN+U's least direct gap is forbidden or nearly so: its Kane energy 2|p|²/m is under 0.01 eV. The first transition at that point whose mean Kane energy is 1 eV or more lies 2.38 eV higher.", "Some polarisation reaches 1 per μm at 2.70 eV, and at 2.83 eV all of them do, a spread of 0.14 eV. By axis, it is first reached at 2.70 eV across c and 2.83 eV along c.", "Up to 9 eV, the mean ε₂, smoothed by 0.1 eV, has peaks of 3.5 at 4.8 eV, 3.5 at 6.2 eV, 5.4 at 7.2 eV and 6.6 at 8.3 eV.", "The mean index rises by 0.1337 from 656 to 486 nm, for an Abbe number of 10.2, which doesn't count, since the crystal absorbs at or near those wavelengths.", "Sunlight (AM1.5G) offers 6.7 mA/cm² above the band gap of 2.46 eV, of which a film 500 nm thick on a mirror, with no reflection at its front, absorbs 4.1. With only the radiative loss of a perfect absorber with that gap, a film's efficiency would be 8.1%. That is as uncertain as the absorption near the edge.", "The shift exceeds the gap that it corrects, so the strength of the absorption near the edge is uncertain. Where that absorption is strong, the index is uncertain too, even at long wavelengths. In a magnet one shift for all transitions is crude, and those within an ion's own shell, which colour many such crystals, are missing. If p, d or f levels of Bi form a band edge, spin–orbit coupling mixes them, which can brighten a weak or forbidden transition, though not one that parity forbids, and can shrink the spread between polarisations."]}, "run_times": {"this_property": ["HSE06 single point with band energies (36 atoms, 3×3×3 k-mesh, bands at 5 k-points, spin-polarised): 1.8 min on 32 vCPUs (AMD EPYC).", "r²SCAN+U single point with independent-particle optics (36 atoms, 100 k-points, 50-point k-mesh for the optics, 320 bands, k·p interpolation between the k-points, spin-polarised): 2.3 min on 16 vCPUs (AMD EPYC).", "r²SCAN+U single point with independent-particle optics (36 atoms, 100 k-points, 1 k-point for the optics, 85 empty bands, spin-polarised): 70 s on 16 vCPUs (AMD EPYC).", "Together these used 1.9 vCPU-hours."]}}